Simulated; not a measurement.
{"formula": "CoIr5", "space_group": "Amm2", "property": "orbital make-up of the electronic states", "method": {"name": "r²SCAN, with Löwdin's projections of the states", "program": "our DFT code", "known_error": "In our tests on 61 crystals, our DFT code and VASP agreed within 0.05 eV on a centre and 1 point on a share nine times in ten, but another choice of orbitals often changes a share by 10 to 60% of itself, and typically moves a centre by 0.1 eV, or by 0.3 for an early metal's d and 0.7 for a metal's p."}, "notes": ["Our DFT code projects the states on free atoms' orbitals, made orthogonal by Löwdin's method, and our own script averages over energy, so counts and shares are approximate.", "A shell's centre is the mean energy of the middle 80% of its filled states, over all its element's atoms, and its marks are the means around their 10% and 90% points. Its count includes its share of the bonds, so a formally empty shell has one too.", "Energies are from the Fermi level, and states are counted down to −12 eV. A shell may have gaps between its marks, so its centre is a mean and needn't be a level. Weight in a distant band can pull a mark far out, and the centre too.", "Densities of states are of both spins, and are converged to about 5%, except beside narrow peaks and in dips. Those at the Fermi level are averaged over about 0.1 eV, so beside a steep edge they take in its tail.", "The rest of the states lies in shells that aren't named, such as most elements' outer s, or in no orbital, as between the atoms. Most metals' empty p shells aren't projected on, so their neighbours' counts and shares take in part of that weight.", "These states are calculated without spin–orbit coupling, which would split Ir 5d.", "The remaining notes are on the crystal's structure and ground state.", "r²SCAN puts the magnetic metals Cr, Fe and Co too low in energy beside many of their compounds, so one that has been made can seem unstable, most of all where that element is among its competing phases.", "r²SCAN can give a metal moments that are too large, or that the real one lacks, and can choose the wrong order."], "caution": "The crystal's structure or ground state is in some doubt; see the notes after the results.", "structure": {"cell": {"a": 4.338, "b": 2.717, "c": 14.057}, "sites": [["Co", "2a", 0, 0, 0], ["Ir", "2a", 0, 0, 0.3358], ["Ir", "2a", 0, 0, 0.6628], ["Ir", "2b", 0.5, 0, 0.1072], ["Ir", "2b", 0.5, 0, 0.4454], ["Ir", "2b", 0.5, 0, 0.7777]], "relaxed_in": "r²SCAN", "starting_structure": "a calculated one from the Alexandria database"}, "values": {"filled_shells": {"Co 3d": {"electrons_per_atom": 7.6, "centre_eV": -2.95, "lower_mark_eV": -5.3, "upper_mark_eV": -0.8}, "Ir 5d": {"electrons_per_atom": 7.9, "centre_eV": -4.04, "lower_mark_eV": -7.0, "upper_mark_eV": -1.0}}, "states_at_the_fermi_level_per_eV_per_atom": 0.98, "mean_states_per_eV_per_atom_in_ranges_from_the_fermi_level": {"−1.5 to 0 eV": 0.91, "−0.3 to 0 eV": 0.92, "0 to 0.3 eV": 1.09, "0 to 1.5 eV": 1.13}, "shares_at_the_fermi_level_percent": {"Ir 5d": 76, "Co 3d": 18, "the rest": 6}, "states_at_the_fermi_level_per_eV_per_atom_of_its_element": {"Co 3d": 1.04, "Ir 5d": 0.9}}, "ground_state": {"method": "r²SCAN", "program": "our DFT code", "energy_above_hull_meV_per_atom": 56, "magnetic_order": "antiferromagnetic"}, "notes_on_the_results": {"notes": ["Within 1.5 eV of the Fermi level the density of states, per eV and atom and averaged over about 0.1 eV, is highest (1.63) at +0.85 eV. It stays above half of that from −1.38 to +1.18 eV. Within 1.5 eV of the Fermi level it is lowest (0.35) at the upper end of that range.", "The remaining notes are on the crystal's structure and ground state.", "Another structure of this formula, one from Alexandria in space group Cmmm, lies 41 meV per atom below the crystal."]}, "run_times": {"this_property": ["Our DFT code, r²SCAN single point with density of states (12 atoms, 312 k-points, 1,800-point k-mesh for the density of states, spin-polarised): 93 s on 16 vCPUs (AMD EPYC)."]}}